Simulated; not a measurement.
{"step": "N(CH3)2* → CH3NCH2* + H*", "face": "NiSi(111)", "about": "Part of a network of reactions for the thermal atomic layer deposition of NiSi on itself. The slab was cut from the crystal at rev-vdW-DF2's lattice (a = 5.156, b = 3.364, c = 5.600 Å), and is 8.2 Å thick, with its lowest 57% of atoms held and Ni and Si outermost. In rev-vdW-DF2 it had the lowest surface energy, by only 1 to 3%, of 39 endings of 9 low-index faces that aren't polar, each in its smallest cell, at chemical potentials midway between those of the film's equilibria with its two neighbouring solids. In rev-vdW-DF2's tests of this slab with Cl, CO and an adatom, a finer k-mesh than the energies' moved an energy of adsorption by up to 0.01 eV (0.8%), a wider cell (where the site was the same) by 0.009 eV (0.7%), and more held layers by 0.03 eV (2.3%), where the percentages are of those energies' mean size.", "method": "Plane-wave PAW DFT in our DFT code. rev-vdW-DF2 made the structures and vibrations, from starts that learned potentials proposed, and r²SCAN+rVV10, optB88-vdW and RPBE are single points on those structures. optB88-vdW is close kin to rev-vdW-DF2, so their agreement shows little, and RPBE has no dispersion, so it binds large fragments too weakly. A star marks what is adsorbed. Each fragment is alone in its cell on a clean face, where a film that grows is crowded and rough. Energies are electronic, with no zero-point energy unless they say so. The slab is Ni42Si48, with its lowest 51 atoms held, in a cell of 1.16 nm² by 25 Å, with a dipole correction. Its k-mesh is 2×2 shifted for structures and 3×3 shifted for energies, which are extrapolated from a Gaussian smearing of 0.2 eV. Each energy had a search for lower electronic states. rev-vdW-DF2's also tested for a magnet, and the other methods have spin only where it found one. Wavenumbers are with the slab held still, so by the reduced mass the stretch of a bond to one of its atoms is too low, by up to about half where that atom is much the lighter. Reactants and products are each at their lowest found, and apart, from runs that aren't among those timed here. Atoms count as bonded within 1.22 times the sum of their covalent radii plus 0.1 Å, and hollows of different stacking aren't told apart.", "search": "The learned potential PET-MAD began 18 scans and 40 guesses with the bonds half made, and refined the lowest, which it also tried at 24 other places. Another learned potential climbed from 32 copies of the lowest tops. DFT tried 3 of the lowest paths, and a lower one may exist. Moves between sites and conformers are taken to be faster than the step. One calculator jumped between all these structures, which is the likely cause of any warning on its trajectory's energy.", "known_errors": ["Against 15 barriers of small molecules on Ru, Rh, Ir and NiAl, derived from measurements (three are those of functionals that match molecular beams, one of them RPBE), the mean absolute error was 0.41 eV (46% of the mean size) in rev-vdW-DF2, 0.50 (55%) in r²SCAN+rVV10, 0.35 (39%) in optB88-vdW and 0.16 (18%) in RPBE. On average rev-vdW-DF2 put the 7 from the gas 0.56 eV (77%) too low, the 5 splittings on the surface 0.29 eV (31%) too low and the 3 recombinations 0.28 eV (22%) too high. In rev-vdW-DF2, 29 differences between them of over 0.2 eV (0.87 on average) were 58% off, and 86% had the right sign. So rev-vdW-DF2 missed our pass mark (0.2 eV and 25%, with differences under 50% off and 85% right in sign). RPBE met it. Trends between faces are barely tested. No measured case had a halogen, a precursor or a large ligand, or was on Mo or a silicide.", "A random 162 steps were searched again on PET-MAD alone, about three times as hard and from another seed. In rev-vdW-DF2 its top was over 0.1 eV lower (about 14% of a typical barrier) in 24, and that much higher in 11. Only 10 of the lower ones were converged saddles that lead to the products, and those were at most 0.5 eV lower.", "As a test of the program alone, VASP made r²SCAN+rVV10 single points on the same structures for 1099 steps of smaller fragments without spin. Its barriers differed from our DFT code's by a mean 0.004 eV (0.6% of their mean size), and by at most 0.03."], "outcome": "The top is a saddle that was converged on DFT's forces, with a negative curvature along its mode. DFT relaxations from its two sides gave the structures before and after it. Those could stop at 0.05 eV/Å, so either may be a shelf and no true minimum.", "top_above_the_reactants_eV": {"rev-vdW-DF2": 0.92, "r²SCAN+rVV10": 0.93, "optB88-vdW": 0.95, "RPBE": 1.03, "range": "0.11 eV, 11% of their mean size (0.03 eV without RPBE)"}, "reaction_energy_eV": {"rev-vdW-DF2": -0.59, "r²SCAN+rVV10": -0.76, "optB88-vdW": -0.54, "RPBE": -0.34, "range": "0.42 eV, 75% of their mean size (0.22 eV without RPBE)", "signs": "agree"}, "rates": {"about": "By transition-state theory, at kT/h over the highest in free energy of the top and the two sides, with no tunnelling, diffusion or count of equivalent paths. Where two fragments meet, a constant is per site, and is to be multiplied by both coverages. The adsorbate's atoms vibrate harmonically on a rigid slab, with imaginary modes and those under 50 cm⁻¹ raised to that, which understates the entropy of what is loosely bound.", "°C": [200, 300, 400], "forward": {"rev-vdW-DF2_zero_point_change_to_the_top_eV": -0.13, "rev-vdW-DF2_prefactor_over_the_top_at_300_°C_per_s": "1.2e+12", "log10_rate_constant_per_s": {"rev-vdW-DF2": [3.7, 5.2, 6.2], "r²SCAN+rVV10": [3.5, 5.0, 6.1], "optB88-vdW": [3.4, 4.9, 6.0], "RPBE": [2.4, 4.1, 5.4], "range": [1.3, 1.1, 0.8], "range_without_RPBE": [0.3, 0.3, 0.2]}}, "backward": {"rev-vdW-DF2_zero_point_change_to_the_top_eV": -0.05, "rev-vdW-DF2_prefactor_over_the_top_at_300_°C_per_s": "5.8e+13", "log10_rate_constant_per_s": {"rev-vdW-DF2": [-1.8, 1.0, 2.9], "r²SCAN+rVV10": [-3.8, -0.7, 1.5], "optB88-vdW": [-1.6, 1.1, 3.1], "RPBE": [-0.4, 2.1, 3.9], "range": [3.4, 2.8, 2.4], "range_without_RPBE": [2.2, 1.8, 1.6]}}}, "in_rev-vdW-DF2": {"apart": {"N(CH3)2*": "N to 1 Si", "CH3NCH2*": "C to 1 Si; N to 2 Si", "H*": "H to 1 Si"}, "along_the_path": {"before": {"eV_against_the_top_on_the_structures_mesh": -0.92, "parting_C6–H8_Å": 1.11, "bonded": "N to 1 Si"}, "top": {"eV_against_the_top_on_the_structures_mesh": 0.0, "parting_C6–H8_Å": 1.77, "bonded": "N to 1 Si; H to 1 Si"}, "after": {"eV_against_the_top_on_the_structures_mesh": -0.2, "parting_C6–H8_Å": 3.16, "bonded": "N to 1 Si; H to 1 Si"}}, "at_the_top": {"bonds_to_the_slab_Å": {"N5–Si(s)": [1.86], "H8–Si(s)": [1.61]}, "own_bonds_Å": {"C1–H2": 1.1, "C1–H3": 1.1, "C1–H4": 1.1, "C1–N5": 1.48, "N5–C6": 1.32, "C6–H7": 1.09, "C6–H9": 1.09}, "bader_charge_e": -0.78, "bader_charges_e": {"C1": 0.3, "H2": 0.02, "H3": 0.04, "H4": 0.04, "N5": -1.39, "C6": 0.53, "H7": 0.08, "H8": -0.47, "H9": 0.07}, "work_function_eV": {"clean": 4.92, "with_it": 4.03}, "largest_move_of_a_slab_atom_Å": 0.24, "wavenumbers_cm-1": "530i 63 95 126 207 264 312 451 529 630 819 916 998 1074 1092 1220 1321 1389 1426 1439 1443 1525 2942 3000 3014 3032 3111", "structure_Å": "C1 0.00 0.00 2.71; H2 -0.37 0.02 3.74; H3 0.35 -1.01 2.47; H4 0.84 0.70 2.60; N5 -1.09 0.36 1.78; C6 -1.90 1.35 2.14; H7 -2.82 1.50 1.58; H8 -1.31 2.82 1.36; H9 -1.83 1.74 3.17; Si(s) -0.91 -0.15 0.01; Si(s) -0.79 3.08 -0.15"}}, "run_times": ["a search for a fragment's poses with the learned potential PET-MAD (99 atoms): 1,095 s on 16 vCPUs (AMD EPYC).", "a search for a step's saddles with the learned potential PET-MAD (99 atoms): 1,782 s on 16 vCPUs (AMD EPYC).", "rev-vdW-DF2 search for a saddle and its ends in our DFT code, with the learned potential PET-MAD choosing the steps (99 atoms): 1,286 s on 16 vCPUs (AMD EPYC).", "rev-vdW-DF2 relaxation of a slab in our DFT code (90 atoms): 40 s on 16 vCPUs (AMD EPYC).", "rev-vdW-DF2 single point on a slab in our DFT code, with a search for lower electronic states, 3 runs (90 to 99 atoms): 27 to 444 s each on 16 vCPUs (AMD EPYC).", "r²SCAN+rVV10 single point on a slab in our DFT code, with a search for lower electronic states, 2 runs (90 to 99 atoms): 126 to 248 s each on 16 vCPUs (AMD EPYC).", "optB88-vdW single point on a slab in our DFT code, with a search for lower electronic states, 2 runs (90 to 99 atoms): 44 to 81 s each on 16 vCPUs (AMD EPYC).", "RPBE single point on a slab in our DFT code, with a search for lower electronic states, 2 runs (90 to 99 atoms): 29 to 66 s each on 16 vCPUs (AMD EPYC).", "searches for saddles and their ends with a learned potential, and not DFT (99 atoms): 10 s on one shared H100.", "rev-vdW-DF2 force constants of an adsorbate by finite differences in our DFT code, 2 runs (99 atoms): 648 to 717 s each on 16 vCPUs (AMD EPYC)."]}